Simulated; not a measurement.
{"formula": "YGaO3", "space_group": "Pnma", "property": "point defect", "of": {"defect": "Mg on Y's site"}, "method": {"name": "DD-RSH-CAM supercell at one k-point, with the atoms held where r²SCAN left them after a search in PBEsol, and corrected for its size", "program": "VASP 6.6.1, with our DFT code for the band gap and the permittivities, and pydefect 0.10.1 for the correction", "known_error": "Four deep acceptors' levels were 0.4 to 1.2 eV deeper than measured."}, "notes": ["Charges from +3 to −1 were calculated, in a supercell of 80 atoms whose images lie 10.5 Å apart. There, at one mean-value k-point, away from Γ, VASP relaxed 14 defect structures with PBEsol, and then, with r²SCAN, the best at each charge that the defect held. A relaxation stops, often at its first step in the second functional, once it is predicted to gain under 4 meV more in the first or 8 meV in the second, and that gain is counted. One that runs out of steps may have up to 50 meV left. The size correction (after Kumagai and Oba) uses a static permittivity of 17.5 to 19.9 by axis.", "VASP then ran DD-RSH-CAM on four of the defect's structures and on the perfect cell, with the atoms held. Those are the states that were stable in r²SCAN or might become so, and the hybrid hasn't tested any other charge. The valence-band top is the perfect cell's highest level, moved by r²SCAN's step from its k-point to the true top, and the gap of 7.0 eV is DD-RSH-CAM's by our DFT code. DD-RSH-CAM's share of exact exchange falls from 100% at short range to 24% at long range, which is the inverse of the crystal's electronic permittivity, and is half way between at 0.3 Å.", "Only the nearest neighbours are listed, so longer bonds may be left out.", "In our tests on nine oxides of Zn, Cd or main-group metals, DD-RSH-CAM's gap was always wider than the measured one, by 0.7 eV on average. So this gap may be too wide, and levels may lie nearer one edge or both than is given.", "The remaining notes are on the crystal's structure and ground state.", "The gap in r²SCAN is typically 20 to 30% too narrow, by our tests."], "caution": "Some of these results are doubtful; see the notes after them.", "structure": {"cell": {"a": 5.536, "b": 7.545, "c": 5.256}, "sites": [["Y", "4c", 0.0671, 0.25, 0.4821], ["Ga", "4a", 0, 0, 0], ["O", "4c", 0.4651, 0.25, 0.6057], ["O", "8d", 0.197, 0.5543, 0.6952]], "relaxed_in": "r²SCAN", "starting_structure": "a calculated one from the Materials Cloud three-dimensional crystals database, as copied in the data set Massive Atomic Diversity"}, "values": {"host_band_gap_eV": 7.0, "stable_charges": null, "transition_levels": [{"charges": "+2/0", "above_valence_band_eV": null, "below_conduction_band_eV": null}, {"charges": "0/-1", "above_valence_band_eV": 1.59, "below_conduction_band_eV": 5.41}]}, "ground_state": {"method": "r²SCAN", "program": "our DFT code", "energy_above_hull_meV_per_atom": 31, "magnetic_order": "none"}, "notes_on_the_results": {"notes": ["The study in r²SCAN has these doubts. The closed shell at a charge of +1 came out unstable beside a stable open one, from whose structure it wasn't started. So a lower form or spin of it may have been missed, and its energy and levels aren't settled. By this method a hole also traps itself in the perfect crystal, by 0.55 eV, so no more than the rest of its depth binds it to the defect. The hybrid ran only on its structures, so a level beside a charge of +1 isn't settled here either.", "As the Fermi level rises through the gap, the defect's charge seems to go from +2 to 0, then −1. (+2/0) isn't settled, and came out 1.56 eV above the valence-band top and 5.44 eV below the conduction-band bottom. It takes more than one electron at once (negative U), and there the charge +1 lies 0.12 eV higher. (0/−1) lies 1.59 eV above the valence-band top and 5.41 eV below the conduction-band bottom.", "Counting from the valence-band top, the study from r²SCAN's energies, in HSE06's gap of 5.8 eV, has (+2/0) unsettled at 0.55 eV; (0/−1) at 1.05 eV. That puts (0/−1) 4.76 eV below HSE06's conduction-band bottom. That study's energy at a charge of 0 isn't plain r²SCAN's, whose self-interaction tends to spread a carrier. The trapped hole's energy is taken from its orbital, as calculated in the same structure without that carrier. Not all of that study's levels are settled.", "At a charge of −1, it has 6 O at 2.01 to 2.78 Å, where Y had 8 O at 2.24 to 2.65 Å (of which 2 O are now 2.83 Å away). At a charge of 0, with one unpaired electron and 86% of the atoms' spin on two O, it has 6 O at 2.00 to 2.67 Å, where Y had 8 O at 2.24 to 2.65 Å (of which 2 O are now 2.77 Å away). At a charge of +2, with one unpaired electron and 87% of the atoms' spin on two O, it has 7 O at 2.06 to 2.85 Å, where Y had 8 O at 2.24 to 2.65 Å (of which 1 O is now 3.05 Å away), and lies 0.5 Å off the site, and one O atom has moved 1.5 Å off its site.", "At a charge of +1, DD-RSH-CAM leaves a force of 1.2 eV/Å, net of any in the perfect cell, on an atom of a localised state that misses being stable by 0.12 eV, so that state might gain up to some tenths of an eV by relaxing. With self-interaction taken out, the study in r²SCAN traps a hole 1.05 eV from the valence-band top, at a charge of 0. Methods can differ by half an eV or more on such a carrier, even on one structure."]}, "run_times": {"this_property": ["Our DFT code, r²SCAN DFPT permittivity and Born charges with their ground state (20 atoms, 54 k-points, further k-points of its own for the field's response): 86 s on 4 vCPUs (Intel Xeon Platinum 8259CL).", "Our DFT code, RPA@r²SCAN dielectric matrix at one q-point with its ground state (20 atoms, 2 k-points, 916 empty bands, 150 eV screening cutoff): 16 s on 16 vCPUs (AMD EPYC).", "Our DFT code, DD-RSH-CAM single point (20 atoms, 24 k-points): 34 s on 16 vCPUs (AMD EPYC).", "Our DFT code, DD-RSH-CAM's screened stand-in single point with band energies (20 atoms, 24 k-points, bands at 2 k-points): 46 s on 16 vCPUs (AMD EPYC).", "Our DFT code, r²SCAN single point (20 atoms, 54 k-points): 10 s on 4 vCPUs (AMD EPYC).", "Our DFT code, HSE06 single point with band energies (20 atoms, 24 k-points, bands at 2 k-points): 43 s on 16 vCPUs (AMD EPYC).", "Our DFT code, r²SCAN single point with band energies (20 atoms, 96 k-points, bands at 4 k-points): 16 s on 4 vCPUs (AMD EPYC).", "Our DFT code, r²SCAN DFPT Γ-point phonons, permittivity and Born charges with their ground state (20 atoms, 54 k-points, further k-points of its own for the field's response): 30 s on 16 vCPUs (AMD EPYC).", "pydefect, finite-size charge corrections, 27 runs: 2 to 3 s each on 4 vCPUs, summing to 69 s.", "Its runs, timed or not, include those on the perfect crystal, and the semilocal search for the defect's structures."]}}